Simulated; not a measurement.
{"material": "amorphous Si₃N₄", "defect": "interstitial K", "method": "These results are calculated by density functional theory, in the hybrid HSE06 unless a key names another functional. The film is modelled by 6 periodic cells, with no surface, which were chosen from 32 for a low energy, a wide gap and few dangling bonds. First learned NEP potentials quenched them from the melt at about 20 K/ps and a chosen density, with springs against gas molecules, and the learned PET-MAD-S 1.6 annealed those. r²SCAN then aged each by keeping whichever of over 100 local disturbances lowered it, and r²SCAN+rVV10 relaxed it to zero stress. Plain r²SCAN then relaxed its atoms once more. Each site is a random hollow of a cell. The film only relaxes about the defect, and isn't melted or annealed with it, so an impurity that was there during growth may be bonded otherwise. The search can move the defect by a bond or more, and to another place at each charge. Our plane-wave PAW DFT code relaxed each charge at fixed volume and spin, first in r²SCAN (500 eV) from distorted starts and from the neighbouring charges' structures, and then in HSE06 (450 eV) from the best of those, at Γ. Spin–orbit coupling and zero-point motion are left out. Charged cells have Kumagai and Oba's correction, and vertical levels that of Gake et al., both in our own code, with the film's dielectric constants from perturbation theory in r²SCAN, at Γ in one to three of its cells.", "known_error": "In our tests, mostly on vacancies, H and main-group guests in oxides and nitrides, a site's thermodynamic level in HSE06 moved by 0.05 eV in VASP at the same structures (root mean square), by 0.2 in a cell four times as large, and by 0.2 with 60% more starts, which moved a mean of six sites by 0.1. Most hardly moved, and a few by 1 eV or more. Those starts moved HSE06's vertical levels by 0.4 eV, and formation energies in both HSE06 and r²SCAN by 0.2, apart from two sites in Si₃N₄. Where we compared them, HSE06's gaps of such cells lay from about 1.5 eV under measured ones (SiO₂ and AlN) to about 1 over (Nb₂O₅), so whether a level near an edge is in a real film's gap isn't settled.", "check_against_measurements": "We found no measured level of an identified defect in an amorphous nitride. In HSE06, eleven vertical levels in amorphous oxides were 0.9 eV from measured absorption, photoemission and detrapping energies (root mean square), which misses our bar of 0.6, though an absorption also has the attraction that these leave out. The error in a change was 1.2 eV, against 2.1 for predicting none. HSE06's thermodynamic levels in two silicate glasses failed against redox potentials in melts: under 80% of pairs were in order, and changes were worse than predicting none. A melt compensates each charge and these cells don't, and the errors follow the defect's charge, by about 1 eV for each unit.", "definitions": "A level is the Fermi level at which two relaxed charges are equal in energy, whatever barrier lies between them. A vertical level keeps the atoms of its first charge, and has no attraction between electron and hole. Each method's edges are its own highest filled and lowest empty levels of the same cell with nothing added. They can be tail states, and they and the film's own traps can lie on the miscoordinated atoms that a fast quench leaves. U is the level at which a charge gains an electron less that at which it loses one. It is given only at sites where every carrier is on or beside the defect, and the spin on the K changes in both steps with no bond between anions made or broken, so its mean needn't be the difference of the mean levels. A carrier counts as spread if under about half of it lies in a sphere of 15 atoms' volume. So small a cell can't hold a shallow, hydrogen-like state. A state with no unpaired electron is spin-restricted. Each method has its own state of each charge, which is the lowest that it found, except that one with a spread carrier has to be 0.7 eV lower to count, and one with a carrier trapped elsewhere 0.5 eV. Charges that weren't tried can be lower, as the film itself can trap further carriers. A bond is any contact within 0.45 Å of the covalent radii's sum that no third atom bridges at over 80°. Formation energies have the Fermi level at the method's own valence edge, and exchange atoms with bcc K. They leave out what the glass itself gained, where undoing the defect shows a gain. If the K held all the change, its formal valence would be the charge. An atom's spin or share is that in its Voronoi cell.", "charges_tried": ["+1", "0"], "site": "5 of 6", "place_angstrom": [1.23, 9.59, 9.56], "the_host_cells_atoms_by_number_of_bonds_in_r2scan": {"N": {"3": 62, "4": 2}, "Si": {"4": 46, "5": 2}}, "structure_before_relaxing_made_from_the_r2scan_host": {"lattice_angstrom": [[10.525, -0.231, 0.111], [-0.231, 10.888, -0.115], [0.111, -0.115, 10.634]], "positions_angstrom": {"N1": [6.14, 2.13, 5.63], "N2": [4.15, 8.65, 9.41], "N3": [0.0, 9.87, 6.11], "N4": [9.1, 1.1, 1.69], "N5": [2.66, 4.14, 2.03], "N6": [0.7, 3.73, 5.88], "N7": [0.6, 5.98, 2.21], "N8": [2.1, 9.37, 7.78], "N9": [10.3, 8.04, 4.06], "N10": [5.44, 8.87, 4.57], "N11": [0.12, 5.37, 7.87], "N12": [2.52, 6.54, 8.42], "N13": [10.25, 6.74, 10.46], "N14": [2.95, 8.1, 3.12], "N15": [2.86, 10.4, 5.28], "N16": [4.92, 2.4, 8.09], "N17": [0.61, 7.28, 6.35], "N18": [9.26, -0.08, 9.71], "N19": [9.66, 2.34, 9.97], "N20": [4.09, 3.38, 10.2], "N21": [3.01, 10.22, 1.38], "N22": [3.93, 6.18, 0.25], "N23": [1.98, 7.76, 0.43], "N24": [7.97, 9.68, 3.12], "N25": [8.22, 8.2, 5.68], "N26": [0.35, 0.19, 3.72], "N27": [6.12, 10.61, 1.55], "N28": [1.26, 1.12, 6.49], "N29": [5.15, 4.62, 6.05], "N30": [10.47, 2.83, 3.38], "N31": [7.03, 5.16, 3.85], "N32": [1.1, 1.26, 0.99], "N33": [8.49, 5.02, 9.68], "N34": [3.44, 2.35, 5.84], "N35": [2.41, 1.85, 3.49], "N36": [1.78, 5.57, 4.56], "N37": [8.13, 8.81, 0.47], "N38": [6.83, 9.54, 8.66], "N39": [6.42, 5.4, 0.99], "N40": [5.69, 7.95, 1.97], "N41": [5.95, 7.3, 7.39], "N42": [8.55, 3.98, 1.61], "N43": [3.24, 7.78, 5.89], "N44": [8.38, 3.35, 5.62], "N45": [6.32, 7.19, 10.03], "N46": [8.67, 6.76, 2.26], "N47": [4.72, 10.14, 7.23], "N48": [7.15, 2.58, 10.06], "N49": [4.84, 0.74, 3.73], "N50": [4.03, 1.66, 1.36], "N51": [7.44, 1.88, 3.26], "N52": [3.21, 0.65, 9.47], "N53": [7.64, 5.71, 6.67], "N54": [7.04, 10.66, 5.75], "N55": [5.97, 4.81, 8.76], "N56": [2.23, 3.36, 8.13], "N57": [9.67, 5.49, 4.77], "N58": [7.55, 1.21, 7.78], "N59": [4.93, 3.42, 3.47], "N60": [4.44, 6.27, 3.86], "N61": [1.66, 4.91, 10.36], "N62": [8.75, 7.65, 8.43], "N63": [0.15, 9.09, 1.59], "N64": [9.34, 1.27, 5.51], "Si65": [6.0, 5.54, 7.22], "Si66": [1.6, 10.38, 6.49], "Si67": [8.34, 9.19, 9.41], "Si68": [9.95, 9.41, 3.14], "Si69": [3.11, 4.68, 0.42], "Si70": [2.07, 8.8, 1.75], "Si71": [3.39, 1.04, 4.69], "Si72": [2.76, 0.76, 0.57], "Si73": [5.68, 3.25, 9.38], "Si74": [6.94, 5.61, 9.91], "Si75": [6.44, 10.62, 7.35], "Si76": [1.4, 4.75, 3.05], "Si77": [4.68, 0.23, 2.08], "Si78": [8.56, 3.54, 10.53], "Si79": [7.62, 5.35, 2.2], "Si80": [7.73, 0.42, 2.46], "Si81": [8.31, 1.43, 9.26], "Si82": [0.03, 0.45, 5.46], "Si83": [3.52, 10.02, 8.53], "Si84": [10.05, 1.04, 0.24], "Si85": [0.92, 6.4, 0.55], "Si86": [4.72, 7.88, 3.34], "Si87": [3.43, 2.38, 8.95], "Si88": [5.4, 6.75, 0.8], "Si89": [5.9, 2.08, 3.99], "Si90": [7.67, 7.37, 7.05], "Si91": [4.92, 2.91, 6.47], "Si92": [7.75, 1.63, 6.09], "Si93": [7.14, 9.31, 4.81], "Si94": [3.21, 7.25, 9.87], "Si95": [9.61, 6.15, 8.97], "Si96": [9.91, 2.84, 5.18], "Si97": [3.59, 2.8, 2.58], "Si98": [9.41, 7.81, 1.01], "Si99": [4.15, 9.3, 5.74], "Si100": [8.1, 4.95, 5.23], "Si101": [0.47, 5.53, 5.91], "Si102": [5.34, 4.91, 4.3], "Si103": [8.87, 2.61, 2.54], "Si104": [2.08, 7.7, 7.17], "Si105": [0.91, 1.52, 2.78], "Si106": [9.96, 6.51, 3.39], "Si107": [2.89, 6.87, 4.43], "Si108": [6.92, 9.07, 1.65], "Si109": [1.61, 4.97, 8.63], "Si110": [10.02, 8.13, 5.72], "Si111": [5.72, 8.21, 8.82], "Si112": [1.89, 2.71, 6.55], "K113": [1.23, 9.59, 9.56]}}, "gap_in_hse06_ev": 4.1, "gap_in_r2scan_ev": 3.12, "levels": [{"charges": "+1/0", "above_valence_edge_in_hse06_ev": 2.74, "below_conduction_edge_in_hse06_ev": 1.36, "above_valence_edge_in_r2scan_ev": 2.05, "notes_on_hse06": ["Here a carrier lies mainly on the film's atoms beyond the defect's first neighbours at charge 0, in a trap that the film has anyway or that the defect made."]}], "states_in_hse06": [{"charge": "+1", "unpaired_electrons": 0, "lowest_of_the_charges_tried_at_fermi_levels": "below 2.74 eV", "formation_energy_in_r2scan_ev": -1.73, "correction_included_in_hse06_ev": 0.43, "bonds_of_the_added_K": "N at 2.47, N at 2.69, N at 2.73, N at 2.75, N at 2.77, N at 3.10, N at 3.12, N at 3.19 Å", "unpaired_electrons_tried_in_either_method": [0], "starts": {"HSE06": 1, "r²SCAN": 7}, "largest_force_ev_per_angstrom": 0.007, "relaxed_positions_of_atoms_that_moved_over_0.15_angstrom": {"K113": [0.62, 9.49, 9.57]}}, {"charge": "0", "unpaired_electrons": 1, "carriers": "some trapped elsewhere in the film", "lowest_of_the_charges_tried_at_fermi_levels": "above 2.74 eV", "formation_energy_in_r2scan_ev": 0.32, "bonds_of_the_added_K": "N at 2.46, N at 2.67, N at 2.72, N at 2.74, N at 2.76, N at 3.10, N at 3.13, N at 3.18 Å", "atoms_with_most_spin": [{"atom": "Si76", "spin": 0.57, "from_the_added_atom_angstrom": 6.4, "bonds": "N at 1.75, N at 1.76, N at 1.78 Å"}], "other_minima": [{"uncorrected_energy_over_this_in_hse06_ev": 0.72, "unpaired_electrons": 1, "carriers": "on or beside the defect"}], "unpaired_electrons_tried_in_either_method": [1], "starts": {"HSE06": 3, "r²SCAN": 14}, "largest_force_ev_per_angstrom": 0.017, "relaxed_positions_of_atoms_that_moved_over_0.15_angstrom": {"N4": [8.96, 1.05, 1.64], "N5": [2.82, 4.26, 2.02], "N30": [10.22, 2.56, 3.43], "N36": [1.84, 5.71, 4.65], "N64": [9.35, 1.28, 5.71], "Si76": [1.58, 4.83, 3.12], "K113": [0.62, 9.49, 9.6]}}]}